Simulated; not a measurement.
{"formula": "HfRh", "space_group": "Pm-3m", "property": "sound speeds, the Debye temperature, and rough estimates of the thermal conductivity", "method": {"name": "Christoffel's equation for sound, starting from the crystal as relaxed in OFR2", "program": "VASP 6.6.1", "in_general": "The elastic constants, from strained cells in the ground state's own method, give the speeds and the Debye temperature. Cahill's model gives the conductivity of a glass, and Slack's formula a rough one for the crystal, with no scattering calculated and the anharmonicity guessed from Poisson's ratio. In our test on 51 measured crystals, with r²SCAN's elastic constants, Slack's was typically off by a factor of 2.6, either way. The ground state's own program gives the stresses. Our own scripts fit the elastic constants to them, and apply the published formulas."}, "caution": "Some of these results are doubtful; see the notes after them.", "structure": {"cell": {"a": 3.235}, "sites": [["Hf", "1a", 0, 0, 0], ["Rh", "1b", 0.5, 0.5, 0.5]], "relaxed_in": "OFR2", "starting_structure": "a measured one from the Crystallography Open Database"}, "values": {"longitudinal_sound_speed_of_a_polycrystal_in_km/s": null, "shear_sound_speed_of_a_polycrystal_in_km/s": null, "Debye_mean_of_the_sound_speeds_in_km/s": null, "highest_sound_speed_in_any_direction_in_km/s": null, "lowest_sound_speed_in_any_direction_in_km/s": null, "acoustic_impedance_of_a_polycrystal_in_MRayl": null, "Debye_temperature_from_the_elastic_constants_in_K": null, "least_lattice_thermal_conductivity_at_300_K_by_Cahill's_model_in_W/(m_K)": null, "lattice_thermal_conductivity_at_300_K_by_Slack's_formula_in_W/(m_K)": null}, "notes_on_the_results": {"notes": ["Sound, from the elastic constants by VASP's OFR2: there are no speeds to give.", "Elastic constants in GPa (atoms relaxed under strains of about 2%): C₁₁ = 197, C₁₂ = 195, C₄₄ = 57.2.", "Hill's mean would give a bulk modulus of 196 GPa and a shear modulus of 18.8 GPa. Those may be far off, and don't count as results, since a strain in the proportions ε₁ = ε₂ = −0.5, ε₃ = 1 costs too little to tell whether the crystal is mechanically stable."]}, "run_times": {"this_calculation": ["The learned potential PET-OMat, finite-difference Hessian to precondition DFT's relaxation, 2 runs (2 atoms): 1 s each on 4 vCPUs (AMD EPYC).", "VASP, OFR2 relaxation in a fixed cell for the elastic constants, 2 runs (2 atoms, 25×25×25 k-mesh, 1 step): 5.0 to 5.8 min each on 32 vCPUs (AMD EPYC).", "Together these used 5.8 vCPU-hours."]}}